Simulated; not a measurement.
{"formula": "Rh", "space_group": "Fm-3m", "property": "sound speeds, the Debye temperature, and rough estimates of the thermal conductivity", "method": {"name": "Christoffel's equation for sound, starting from the crystal as relaxed in revPBE", "program": "dft", "run_in": "revPBE", "by_quantity": ["Debye temperature, longitudinal speed of sound, transverse speed of sound: revPBE, from the elastic constants"], "in_general": "The elastic constants, from strained cells in the ground state's own method, give the speeds and the Debye temperature. Cahill's model gives the conductivity of a glass, and Slack's formula a rough one for the crystal, with no scattering calculated and the anharmonicity guessed from Poisson's ratio. In our test on 51 measured crystals, with r²SCAN's elastic constants, Slack's was typically off by a factor of 2.6, either way. The ground state's own program gives the stresses. Our own scripts fit the elastic constants to them, and apply the published formulas."}, "values": {"longitudinal_sound_speed_of_a_polycrystal_in_km/s": 6.05, "shear_sound_speed_of_a_polycrystal_in_km/s": 3.49, "Debye_mean_of_the_sound_speeds_in_km/s": 3.86, "highest_sound_speed_in_any_direction_in_km/s": 6.32, "lowest_sound_speed_in_any_direction_in_km/s": 3.03, "acoustic_impedance_of_a_polycrystal_in_MRayl": 72.7, "Debye_temperature_from_the_elastic_constants_in_K": 474, "least_lattice_thermal_conductivity_at_300_K_by_Cahill's_model_in_W/(m_K)": 1.06, "lattice_thermal_conductivity_at_300_K_by_Slack's_formula_in_W/(m_K)": null}, "structure": {"cell": {"a": 3.846}, "sites": [["Rh", "4a", 0, 0, 0]], "relaxed_in": "revPBE", "starting_structure": "a measured one from the Crystallography Open Database"}, "notes_on_the_results": {"notes": ["Sound, from the elastic constants by the DFT code's revPBE: in a polycrystal 6.05 km/s lengthwise and 3.49 in shear, from a bulk modulus of 245 GPa, a shear modulus of 146 GPa and a density of 12.01 g/cm³. Its acoustic impedance is 72.7 MRayl.", "The three waves' speeds in km/s are 5.72, 3.83 and 3.83 along a. Over all directions they range from 3.03 to 6.32.", "Debye temperature: 474 K, from a mean speed of 3.86 km/s, which is over the single crystal's directions and weights the slowest waves most.", "Cahill's model gives 1.06 W/(m K) at 300 K for the conductivity that its lattice would have as a glass, which is roughly the least that it could have.", "In revPBE it is a metal, whose electrons carry and scatter heat, so Slack's estimate is left out."]}, "run_times": {"this_calculation": ["revPBE relaxation in a fixed cell for the elastic constants, 2 runs (1 atom, 30×30×30 k-mesh, 1 step): 8 to 14 s each on 4 vCPUs."]}}